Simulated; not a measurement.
{"formula": "ZnGa3ON3", "space_group": "P1", "property": "point defect", "of": {"defect": "Li on Zn's site", "site": ["Zn", "1a", 0.1609, 0.8238, 0.2469]}, "method": {"name": "DD-RSH-CAM supercell at one k-point, with the atoms held where r²SCAN left them after a search in PBEsol, and corrected for its size", "program": "VASP 6.6.1, with our DFT code for the band gap and the permittivities, and pydefect 0.10.1 for the correction", "known_error": "Four deep acceptors' levels were 0.4 to 1.2 eV deeper than measured."}, "notes": ["Only the nearest neighbours are listed, so longer bonds may be left out.", "In our tests on nine oxides of Zn, Cd or main-group metals, DD-RSH-CAM's gap was always wider than the measured one, by 0.7 eV on average. So this gap may be too wide, and levels may lie nearer one edge or both than is given.", "The remaining notes are on the crystal's structure and ground state.", "The gap of an oxide of Zn, Cd, In or tetravalent Sn in r²SCAN is often half the real one."], "values": {"host_band_gap_eV": 3.21, "stable_charges": [0, -1], "further_charges_may_be_stable": true, "transition_levels": [{"charges": "0/-1", "above_valence_band_eV": 1.26, "below_conduction_band_eV": 1.95}]}, "structure": {"cell": {"a": 6.395, "b": 6.395, "c": 10.393, "alpha": 90.03, "beta": 90.05, "gamma": 119.99}, "sites": [["Zn", "1a", 0, 0, 0], ["Zn", "1a", 0.1609, 0.8238, 0.2469], ["Zn", "1a", 0.4902, 0.496, 0.4992], ["Zn", "1a", 0.6615, 0.8387, 0.7503], ["Ga", "1a", 0.1494, 0.3239, 0.7559], ["Ga", "1a", 0.1569, 0.3376, 0.2557], ["Ga", "1a", 0.1579, 0.8303, 0.7543], ["Ga", "1a", 0.4832, 0.9973, 0.0055], ["Ga", "1a", 0.4829, 0.487, 0.0044], ["Ga", "1a", 0.5011, 0.0031, 0.5057], ["Ga", "1a", 0.6481, 0.828, 0.2561], ["Ga", "1a", 0.6577, 0.3231, 0.7541], ["Ga", "1a", 0.6584, 0.3285, 0.2543], ["Ga", "1a", 0.983, 0.4841, 0.5039], ["Ga", "1a", 0.985, 0.0023, 0.5061], ["Ga", "1a", 0.9913, 0.4963, 0.0042], ["O", "1a", 0.1554, 0.8286, 0.4501], ["O", "1a", 0.4846, 0.4846, 0.7016], ["O", "1a", 0.6442, 0.8216, 0.9498], ["O", "1a", 0.9831, 1.0011, 0.1995], ["N", "1a", 0.1498, 0.326, 0.4403], ["N", "1a", 0.1599, 0.338, 0.9402], ["N", "1a", 0.16, 0.8228, 0.9407], ["N", "1a", 0.4841, 0.9993, 0.69], ["N", "1a", 0.4898, 0.4957, 0.1915], ["N", "1a", 0.4992, 0.0016, 0.1899], ["N", "1a", 0.6564, 0.3294, 0.9406], ["N", "1a", 0.6594, 0.3262, 0.4404], ["N", "1a", 0.6602, 0.8367, 0.441], ["N", "1a", 0.9837, 0.4865, 0.19], ["N", "1a", 0.9896, 0.4962, 0.6905], ["N", "1a", 0.9998, 0.9996, 0.6908]], "relaxed_in": "r²SCAN", "starting_structure": "a calculated one from the Open Quantum Materials Database"}, "ground_state": {"method": "r²SCAN", "program": "our DFT code", "energy_above_hull_meV_per_atom": 32, "magnetic_order": "none"}, "notes_on_the_results": {"notes": ["Charges from +1 to −1 were calculated, in a supercell of 96 atoms whose images lie 11.1 Å apart. There, at one mean-value k-point, away from Γ, VASP relaxed twelve defect structures with PBEsol, and then, with r²SCAN, the best at each charge that the defect held. A relaxation stops, often at its first step in the second functional, once it is predicted to gain under 4 meV more in the first or 8 meV in the second, and that gain is counted. One that runs out of steps may have up to 50 meV left. The size correction (after Kumagai and Oba) uses a static permittivity of 9.6 to 10.9 by axis. Of three sites it is on the one that is lowest at a charge of −1, by 0.04 and 0.49 eV in PBEsol. Its other charges were started only there, and on another site its levels may differ. Of the four sites that Zn has, only three were calculated.", "VASP then ran DD-RSH-CAM on two of the defect's structures and on the perfect cell, with the atoms held. Those are the states that were stable in r²SCAN or might become so, and the hybrid hasn't tested any other charge. The valence-band top is the perfect cell's highest level, moved by r²SCAN's step from its k-point to the true top, and the gap of 3.2 eV is DD-RSH-CAM's by our DFT code. DD-RSH-CAM's share of exact exchange falls from 100% at short range to 19% at long range, which is the inverse of the crystal's electronic permittivity, and is half way between at 0.3 Å.", "As the Fermi level rises through the gap, the defect's charge goes from 0 to −1. (0/−1) lies 1.26 eV above the valence-band top and 1.95 eV below the conduction-band bottom. No positive state was found to be stable in the gap (but no starting structure put a second hole into the first one's distortion).", "Counting from the valence-band top, the study from r²SCAN's energies, in HSE06's gap of 2.6 eV, has (0/−1) at 0.74 eV. That puts (0/−1) 1.87 eV below HSE06's conduction-band bottom. That study's energy at a charge of 0 isn't plain r²SCAN's, whose self-interaction tends to spread a carrier. The trapped hole's energy is taken from its orbital, as calculated in the same structure without that carrier.", "At a charge of −1, it has 2 O at 1.98 to 2.07 Å and 2 N at 1.98 Å, where Zn had 2 N at 1.96 Å and 2 O at 2.03 to 2.11 Å. At a charge of 0, with one unpaired electron and 70% of the atoms' spin on one N, it has 2 O at 1.92 to 2.00 Å and 2 N at 1.98 to 2.27 Å, where Zn had 2 N at 1.96 Å and 2 O at 2.03 to 2.11 Å.", "With self-interaction taken out, the study in r²SCAN traps a hole 0.74 eV from the valence-band top, at a charge of 0. Methods can differ by half an eV or more on such a carrier, even on one structure."]}, "run_times": {"this_property": ["Our DFT code, r²SCAN DFPT permittivity and Born charges with their ground state (32 atoms, 60 k-points, 120-point k-mesh for the density and further k-points of its own for the field's response): 13 min on 16 vCPUs (Intel Xeon).", "Our DFT code, RPA@r²SCAN dielectric matrix at one q-point with its ground state (32 atoms, 4 k-points, 1,536 empty bands, 150 eV screening cutoff): 2.6 min on 16 vCPUs (AMD EPYC).", "Our DFT code, DD-RSH-CAM single point (32 atoms, 32 k-points): 7.5 min on 16 vCPUs (AMD EPYC).", "Our DFT code, r²SCAN single point (32 atoms, 32 k-points): 27 s on 4 vCPUs (Intel Xeon 6975P-C).", "Our DFT code, HSE06 single point (32 atoms, 32 k-points): 8.1 min on 16 vCPUs (AMD EPYC).", "Our DFT code, r²SCAN single point with band energies (32 atoms, 60 k-points, bands at 4 k-points): 56 s on 16 vCPUs (Intel Xeon).", "Our DFT code, r²SCAN DFPT Γ-point phonons, permittivity and Born charges with their ground state (32 atoms, 60 k-points, 120-point k-mesh for the density and further k-points of its own for the field's response): 13 min on 16 vCPUs (AMD EPYC).", "pydefect, finite-size charge corrections, 15 runs: 2 to 4 s each on 4 vCPUs, summing to 37 s.", "Its runs, timed or not, include those on the perfect crystal, and the semilocal search for the defect's structures."]}}